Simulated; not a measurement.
{"formula": "EuAl4", "space_group": "I4/mmm", "property": "plasma frequency and Fermi velocity", "method": {"name": "r²SCAN", "program": "The DFT code and BoltzTraP2 26.3.1", "known_error": "In our tests on 28 metals, its plasma frequencies missed the measured ones by 13% in the median and were mostly too high, most of all in the magnets Fe and FeSn, at 1.7 and 2.6 times the measured."}, "notes": ["BoltzTraP2 interpolated the bands from 8905 irreducible k-points. The sums over the Fermi surface are at 300 K, without spin–orbit coupling. The plasma frequency is Drude's, unscreened. All electrons are taken to have one mean free path λ, which isn't calculated. Correlations that make electrons heavier are left out.", "These are the figures of the magnetic order that is given, and can change much with that order.", "The remaining notes are on the crystal's structure and ground state.", "r²SCAN puts Eu's filled 4f levels too high, which narrows the gap of a compound of divalent Eu or closes it, and its volume can be 5% too small.", "r²SCAN can choose the wrong magnetic order in a metal."], "caution": "The crystal's structure or ground state is in some doubt; see the notes after the results.", "values": {"plasma_frequency_eV": 3.89, "rms_fermi_velocity_1e5_m_per_s": 6.3, "resistivity_times_mean_free_path_1e-16_ohm_m2": 22.4, "lowest_plasma_frequency_eV": 2.9, "highest_plasma_frequency_eV": 4.3, "resistivity_times_mean_free_path_along_best_axis_1e-16_ohm_m2": 19.3, "resistivity_times_mean_free_path_along_worst_axis_1e-16_ohm_m2": 32.9, "spin_polarisation_of_current_percent": -16}, "structure": {"cell": {"a": 4.339, "c": 11.163}, "sites": [["Eu", "2a", 0, 0, 0], ["Al", "4d", 0, 0.5, 0.25], ["Al", "4e", 0, 0, 0.3859]], "relaxed_in": "r²SCAN", "starting_structure": "a calculated one from the Materials Project"}, "ground_state": {"method": "r²SCAN", "program": "dft", "energy_above_hull_meV_per_atom": 0, "magnetic_order": "ferromagnetic", "kind_of_order_is_decided_in_this_method": false}, "notes_on_the_results": {"notes": ["The plasma frequency is 4.30 eV in the ab plane and 2.90 along c, with a root mean square of 3.89.", "The resistivity times λ is 19.3 × 10⁻¹⁶ Ω m² in the ab plane and 32.9 along c, with a harmonic mean of 22.4.", "The mean plasma frequency is 2.52 eV for the majority spin and 2.96 eV for the minority spin, which add in squares. In these sums the two spins have 0.19 and 0.12 states per eV and atom, with root-mean-square velocities of 5.21 and 7.72 × 10⁵ m/s. With one relaxation time, the current's spin polarisation is 16%, in favour of the minority spin.", "The remaining notes are on the crystal's structure and ground state.", "The magnetic order is undecided, since the lowest states are too close to rank with confidence."]}, "run_times": {"this_property": ["r²SCAN single point with band energies (5 atoms, 1,024 k-points, bands at 89 k-points, spin-polarised): 11 s on 4 vCPUs (AMD EPYC).", "r²SCAN single point with band energies, 19 runs (5 atoms, 1,024 k-points, spin-polarised): from 9 s (bands at 320 k-points) to 17 s (bands at 1,113 k-points) on 16 vCPUs, summing to 4.3 min.", "BoltzTraP2, band interpolation and Boltzmann transport, 5 runs (5 atoms, 8 bands): from 17 s (180 irreducible k-points) to 93 s (3,159 irreducible k-points) on 4 vCPUs (AMD EPYC), summing to 2.9 min.", "BoltzTraP2, band interpolation and Boltzmann transport (5 atoms, 8 bands, 8,905 irreducible k-points): 8.1 min on 32 vCPUs (AMD EPYC).", "Together these used 5.7 vCPU-hours."]}}